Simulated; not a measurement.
{"formula": "NbSb3(PO4)6", "space_group": "R3", "property": "band gap under pressure", "method": {"name": "r²SCAN, from cells of slightly less and more volume with the shape and atoms relaxed, at 0 K", "program": "dft", "known_error": "In our tests of r²SCAN on nine mostly stiff crystals without moments, the gap's dE/d ln V was on average 1.0 eV from the measured one and its dE/dP 7 meV per GPa, though a soft crystal's error per GPa can be many times that."}, "notes": ["The slopes leave out spin–orbit coupling, which can change them.", "The remaining notes are on the crystal's structure and ground state.", "The gap in r²SCAN is typically 20 to 30% too narrow, by our tests."], "caution": "Some of these results are doubtful; see the notes after them.", "values": {"gap_slope_with_pressure_meV_per_GPa": null, "gap_slope_with_log_volume_eV": null, "least_direct_gap_slope_with_log_volume_eV": null, "hydrostatic_bulk_modulus_GPa": 62.6}, "structure": {"cell": {"a": 8.567, "c": 22.251}, "sites": [["Nb", "3a", 0, 0, -0.0004], ["Sb", "3a", 0, 0, 0.2147], ["Sb", "3a", 0, 0, 0.4988], ["Sb", "3a", 0, 0, 0.7181], ["P", "9b", 0.0528, 0.6769, 0.2777], ["P", "9b", 0.0801, 0.3839, 0.7778], ["O", "9b", 0.0029, 0.1783, 0.7737], ["O", "9b", 0.0306, 0.8177, 0.9551], ["O", "9b", 0.0657, 0.8452, 0.5613], ["O", "9b", 0.0824, 0.8686, 0.2663], ["O", "9b", 0.1583, 0.7005, 0.3369], ["O", "9b", 0.1628, 0.3944, 0.1184], ["O", "9b", 0.1883, 0.4648, 0.7198], ["O", "9b", 0.2131, 0.4462, 0.8322]], "relaxed_in": "r²SCAN", "starting_structure": "a calculated one from the Alexandria database"}, "ground_state": {"method": "r²SCAN", "program": "dft", "energy_above_hull_meV_per_atom": 2, "band_gap_eV": 1.8, "band_gap_with_spin_orbit_eV": 1.8, "magnetic_order": "none"}, "notes_on_the_results": {"notes": ["With 2% less and more volume (steps of 0.02 in ln V), and the shape and atoms relaxed, the pressure changes by +1.30 and −1.21 GPa, which is a bulk modulus of 62.6 GPa. Each 1% of volume changes a by 0.31% and c by 0.37%.", "The r²SCAN gap changes by +64 meV when squeezed and by −73 meV when stretched. Those make no single slope. The squeezed side alone gives a dE/d ln V of −3.22 eV and the stretched side −3.65, and neither counts as a result.", "The least direct gap changes by +82 meV when squeezed and by −92 meV when stretched. Those make no single slope. The squeezed side alone gives a dE/d ln V of −4.11 eV and the stretched side −4.59, and neither counts as a result."]}, "run_times": {"this_property": ["r²SCAN relaxation in a fixed cell, 5 runs (34 atoms, 98 k-points): from 39 s (5 steps) to 75 s (11 steps) on 16 vCPUs (AMD EPYC), summing to 4.8 min.", "r²SCAN single point with band energies, 3 runs (34 atoms, 25 k-points): from 14 s (bands at 30 k-points) to 20 s (bands at 31 k-points) on 16 vCPUs (AMD EPYC), summing to 53 s.", "Together these used 91 vCPU-minutes."]}}